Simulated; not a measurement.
{"formula": "Ba2PN3", "space_group": "Cmce", "property": "orbital make-up of the electronic states", "method": {"name": "r²SCAN, with Löwdin's projections of the states", "program": "our DFT code", "known_error": "In our tests on 61 crystals, our DFT code and VASP agreed within 0.05 eV on a centre and 1 point on a share nine times in ten, but another choice of orbitals often changes a share by 10 to 60% of itself, and typically moves a centre by 0.1 eV, or by 0.3 for an early metal's d and 0.7 for a metal's p."}, "notes": ["Our DFT code projects the states on free atoms' orbitals, made orthogonal by Löwdin's method, and our own script averages over energy, so counts and shares are approximate.", "A shell's centre is the mean energy of the middle 80% of its filled states, over all its element's atoms, and its marks are the means around their 10% and 90% points. Its count includes its share of the bonds, so a formally empty shell has one too.", "What a shell has below the lowest energy that is counted, as in the 2s bands of N, O and F, is left out, so its count can be short.", "Energies are from the valence-band top, and states are counted down to −12 eV, or −17 for Ba 5p. A shell may have gaps between its marks, so its centre is a mean and needn't be a level. Weight in a distant band can pull a mark far out, and the centre too.", "The shares of the highest filled and the lowest empty state are means over any states that are degenerate with them. Those within 0.3 eV can differ, since a flatter band nearby can outweigh that state.", "The rest of the states lies in shells that aren't named, such as most elements' outer s, or in no orbital, as between the atoms. Most metals' empty p shells aren't projected on, so their neighbours' counts and shares take in part of that weight.", "The empty d shell of Ba is projected on for the shares, and not for the counts.", "The d shell of Ba is wide enough to take in part of the neighbours' states, so its weight in the filled states can be too high.", "These states are calculated without spin–orbit coupling, which would split Ba 5p.", "The remaining notes are on the crystal's structure and ground state.", "The gap in r²SCAN is typically 20 to 30% too narrow, by our tests."], "caution": "The crystal's structure or ground state is in some doubt; see the notes after the results.", "values": {"filled_shells": {"Ba 5p": {"electrons_per_atom": 5.9, "centre_eV": -12.26, "lower_mark_eV": -13.3, "upper_mark_eV": -11.0}, "P 3p": {"electrons_per_atom": 1.4, "centre_eV": -5.67, "lower_mark_eV": -9.5, "upper_mark_eV": -2.6}, "N 2p": {"electrons_per_atom": 4.5, "centre_eV": -2.33, "lower_mark_eV": -6.1, "upper_mark_eV": -0.5}}, "shares_within_0.3_eV_of_the_valence_band_top_percent": {"N 2p": 88, "Ba 5d": 7, "the rest": 5}, "shares_within_0.3_eV_of_the_conduction_band_bottom_percent": {"Ba 5d": 86, "N 2p": 7, "P 3p": 1, "the rest": 6}, "shares_of_the_highest_filled_state_percent": {"N 2p": 89, "Ba 5d": 6, "the rest": 5}, "shares_of_the_lowest_empty_state_percent": {"Ba 5d": 86, "N 2p": 8, "P 3p": 1, "the rest": 5}}, "structure": {"cell": {"a": 5.513, "b": 11.546, "c": 12.626}, "sites": [["Ba", "8f", 0, 0.0529, 0.1425], ["Ba", "8f", 0, 0.1411, 0.5755], ["P", "8f", 0, 0.2406, 0.3265], ["N", "8e", 0.25, 0.2775, 0.25], ["N", "8f", 0, 0.1016, 0.3509], ["N", "8f", 0, 0.1753, 0.9293]], "relaxed_in": "r²SCAN", "starting_structure": "a calculated one from the Alexandria database"}, "ground_state": {"method": "r²SCAN", "program": "our DFT code", "energy_above_hull_meV_per_atom": 41, "magnetic_order": "none"}, "notes_on_the_results": {"notes": ["The highest energy at which Ba 5p holds most of the states is −11.33 eV, and the next band begins 1.25 eV above that.", "The remaining notes are on the crystal's structure and ground state.", "The crystal lies 41 meV per atom above another structure of this formula, one built by analogy with a form of Sr₂CrN₃, in space group P-1."]}, "run_times": {"this_property": ["Our DFT code, r²SCAN single point with density of states, 2 runs (24 atoms, 75 k-points, 605-point k-mesh for the density of states): 34 to 53 s each on 16 vCPUs (AMD EPYC).", "Of these, the runs added for the analysis of the shells (methods run: r²SCAN) used 14 vCPU-minutes.", "Of these, the runs added for the analysis of the band edges (methods run: r²SCAN) used 9.1 vCPU-minutes.", "A calculation may also rest on runs that weren't added for it."]}}